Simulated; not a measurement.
{"formula": "Rb3Bi2Cl9", "space_group": "P321", "property": "band gap", "method": {"name": "HSE06, without phonons or spin–orbit coupling, but for the values that name the coupling", "program": "dft", "known_error": "In our tests on 56 compounds of Tl, Pb or Bi, HSE06 without spin–orbit coupling missed the measured gap by 0.5 eV on average, and was usually too wide."}, "notes": ["The change that spin–orbit coupling makes to the gap is from HSE06 made self-consistent with it.", "In our tests on 16 gaps under 4 eV, HSE06 with the coupling was 0.2 eV narrower than measured on average, and it can be 1 eV narrower in an ionic crystal."], "structure": {"cell": {"a": 7.473, "c": 9.313}, "sites": [["Rb", "1a", 0, 0, 0], ["Rb", "2d", "1/3", "2/3", 0.3509], ["Bi", "2d", "1/3", "2/3", 0.8109], ["Cl", "3e", 0.4438, 0, 0], ["Cl", "6g", 0.1366, 0.8042, 0.6614]], "relaxed_in": "r²SCAN+rVV10", "starting_structure": "a calculated one, made by putting other elements into a structure from the Materials Project or the Crystallography Open Database and relaxing it with the learned potential PET-OMat"}, "values": {"band_gap_eV": 3.94, "gap_type": "direct", "valence_top_at": "Γ", "conduction_bottom_at": "Γ", "least_direct_gap_eV": 3.94, "band_gap_with_spin_orbit_eV": 2.78, "gap_type_with_spin_orbit": "indirect", "least_direct_gap_with_spin_orbit_eV": 2.95}, "ground_state": {"method": "r²SCAN+rVV10", "program": "dft", "energy_above_hull_meV_per_atom": 34, "band_gap_eV": 3.48, "band_gap_with_spin_orbit_eV": 2.36, "magnetic_order": "none"}, "notes_on_the_results": {"notes": ["The remaining notes are on the crystal's structure and ground state.", "Another structure of this formula, one built by analogy with a form of Rb₃Bi₂Br₉, in space group P2_1/c, lies 20 meV per atom below the crystal."]}, "run_times": {"this_property": ["HSE06 single point with band energies, 2 runs (14 atoms, 18 k-points): 27 s (bands at 1 k-point) and 28 s (bands at 3 k-points) on 16 vCPUs (Intel Xeon).", "HSE06+SOC single point with band energies (14 atoms, 18 k-points, bands at 1 k-point): 89 s on 32 vCPUs (Intel Xeon).", "Together these used 62 vCPU-minutes."]}}